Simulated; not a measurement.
{"formula": "NiCu5Au6", "space_group": "Immm", "property": "Mössbauer parameters", "of": {"nucleus": "197Au"}, "method": {"name": "r²SCAN", "program": "dft", "known_error": "Those of linear gold(I) were 11 to 38% too small, and those of square-planar gold(III) up to 1.9 mm/s off, most of all where the measured one is near zero."}, "notes": ["Spin–orbit coupling is left out, which can move the gradients at and beside Au. In our tests it moved some heavy elements' by next to nothing, and Bi's in Bi₂Se₃ by over half.", "Where the asymmetry is near 1, the signs and Vzz's axis say little."], "structure": {"cell": {"a": 4.042, "b": 7.09, "c": 12.073}, "sites": [["Ni", "2a", 0, 0, 0], ["Cu", "2d", 0.5, 0, 0.5], ["Cu", "4i", 0, 0, 0.3344], ["Cu", "4j", 0.5, 0, 0.166], ["Au", "4h", 0, 0.2527, 0.5], ["Au", "8l", 0, 0.2487, 0.1662]], "relaxed_in": "r²SCAN", "starting_structure": "a calculated one from the Alexandria database"}, "values": {"sites": {"Au1": {"isomer_shift_mm_per_s": null, "quadrupole_splitting_mm_per_s": -0.56, "Vzz_1e21_V_per_m2": -4.72, "asymmetry": 0.87, "Vzz_axis": "along a"}, "Au2": {"isomer_shift_mm_per_s": null, "quadrupole_splitting_mm_per_s": 0.64, "Vzz_1e21_V_per_m2": 5.88, "asymmetry": 0.34, "Vzz_axis": "at 57° to its shortest bond (to Ni)"}}}, "ground_state": {"method": "r²SCAN", "program": "dft", "energy_above_hull_meV_per_atom": 23, "magnetic_order": "none"}, "notes_on_the_results": {"notes": ["The parameters are for atoms at rest. Velocities are for the γ ray of 77.3 keV. The splitting has the sign of eQVzz, for the ground level's tabulated quadrupole moment Q of +547 mb (Stone, IAEA, INDC(NDS)-0833, 2021). A site's number counts its element's sites in the structure's order.", "At Au1 the isomer shift comes out as +1.56 mm/s.", "At Au2 the isomer shift comes out as +1.52 mm/s.", "By Löwdin's projections in the DFT code, Au1's d orbitals hold 9.74 electrons, and dxy + dx²−y² − (dxz + dyz)/2 − dz² is +0.01, with z along the axis of Vzz; Au2's d orbitals hold 9.75 electrons, and dxy + dx²−y² − (dxz + dyz)/2 − dz² is −0.01, with z along the axis of Vzz. These counts move charge from anions to cations, so they compare only between sites with like neighbours, and to about 0.03 electron. A positive imbalance makes Vzz more positive, but uneven p orbitals, which aren't counted, often outweigh it.", "The isomer shift is against a source in Pt, from the density at the nucleus by a straight line that is fitted to the measured shifts of 12 sites. It misses those by nearly a fifth of their range, so the shift isn't given as a value."]}, "run_times": {"this_property": ["r²SCAN single point with electric field gradients (12 atoms, 1,080 k-points): 88 s on 4 vCPUs (Intel Xeon).", "r²SCAN single point with electric field gradients on a coarser k-mesh as a check (12 atoms, 480 k-points): 67 s on 4 vCPUs (Intel Xeon).", "r²SCAN single point (12 atoms, 480 k-points): 95 s on 4 vCPUs (Intel Xeon).", "Together these used 17 vCPU-minutes."]}}